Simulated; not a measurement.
{"formula": "YScO3", "space_group": "Pnma", "property": "elastic stiffness", "method": {"name": "r²SCAN, from the stresses under strains of about 1% with the atoms relaxed, at 0 K", "program": "dft", "known_error": "In our tests of r²SCAN on semiconductors and insulators without moments, the bulk modulus was typically 6% from the measured one (167 crystals), and the shear modulus 4%, mostly too high (57)."}, "notes": ["The constants are the independent ones, in Voigt's notation, with x along a and y in the plane of a and b.", "The first three moduli are a polycrystal's, as Hill's means of Reuss's and Voigt's bounds, and they give the sound speeds and the Debye temperature. The hydrostatic bulk modulus is a single crystal's, in the limit of zero pressure. The minimum conductivity is Cahill's estimate of what vibrations alone would carry in the same solid fully disordered, at high temperature, and isn't the crystal's.", "An elastically stable crystal can still have unstable vibrations.", "The remaining notes are on the crystal's structure and ground state.", "The gap in r²SCAN is typically 20 to 30% too narrow, by our tests."], "structure": {"cell": {"a": 5.712, "b": 7.912, "c": 5.42}, "sites": [["Y", "4c", 0.0631, 0.25, 0.4801], ["Sc", "4a", 0, 0, 0], ["O", "4c", 0.4433, 0.25, 0.6294], ["O", "8d", 0.194, 0.5678, 0.6912]], "relaxed_in": "r²SCAN", "starting_structure": "a calculated one from the Materials Project"}, "values": {"bulk_modulus_GPa": 178, "shear_modulus_GPa": 89.5, "young_modulus_GPa": 230, "poisson_ratio": 0.29, "elastically_stable": true, "elastic_constants_GPa": {"C11": 351, "C12": 125, "C13": 127, "C22": 238, "C23": 116, "C33": 303, "C44": 83.7, "C55": 87.2, "C66": 107}, "density_g_per_cm3": 4.93, "hydrostatic_bulk_modulus_GPa": 176, "bulk_modulus_bounds_GPa": [176, 181], "shear_modulus_bounds_GPa": [88.4, 90.5], "universal_anisotropy_index": 0.15, "bulk_over_shear_modulus": 1.99, "young_moduli_along_x_y_z_GPa": [267, 174, 232], "linear_compressibilities_along_x_y_z_per_TPa": [1.25, 2.7, 1.74], "longitudinal_sound_speed_km_per_s": 7.77, "transverse_sound_speed_km_per_s": 4.26, "mean_sound_speed_km_per_s": 4.75, "debye_temperature_K": 613, "minimum_lattice_thermal_conductivity_W_per_m_K": 1.7}, "measured": ["Measured: density 4.931 g/cm³ (perovskite, from unit-cell volume)."], "ground_state": {"method": "r²SCAN", "program": "dft", "energy_above_hull_meV_per_atom": 15, "magnetic_order": "none"}, "run_times": {"this_property": ["r²SCAN relaxation in a fixed cell for the elastic constants, 7 runs (20 atoms, 72 k-points): from 10 s (4 steps) to 50 s (5 steps) on 16 vCPUs, summing to 3.1 min."]}}